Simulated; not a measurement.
{"formula": "La4AlTe3", "space_group": "P2/c", "property": "plasma frequency and Fermi velocity", "method": {"name": "r²SCAN+rVV10", "program": "The DFT code and BoltzTraP2 26.3.1", "known_error": "In our tests on 28 metals, its plasma frequencies missed the measured ones by 13% in the median and were mostly too high, most of all in the magnets Fe and FeSn, at 1.7 and 2.6 times the measured."}, "notes": ["BoltzTraP2 interpolated the bands from 2156 irreducible k-points. The sums over the Fermi surface are at 300 K, without spin–orbit coupling. The plasma frequency is Drude's, unscreened. All electrons are taken to have one mean free path λ, which isn't calculated. Correlations that make electrons heavier are left out."], "values": {"plasma_frequency_eV": 2.4, "rms_fermi_velocity_1e5_m_per_s": 4.41, "resistivity_times_mean_free_path_1e-16_ohm_m2": 38.7, "lowest_plasma_frequency_eV": 2.27, "highest_plasma_frequency_eV": 2.54, "resistivity_times_mean_free_path_along_best_axis_1e-16_ohm_m2": 34.7, "resistivity_times_mean_free_path_along_worst_axis_1e-16_ohm_m2": 43.8}, "structure": {"cell": {"a": 7.964, "b": 9.159, "c": 7.873, "beta": 109.46}, "sites": [["La", "4g", 0.2406, 0.1205, 0.0008], ["La", "4g", 0.2412, 0.3645, 0.4908], ["Al", "2e", 0, 0.1249, 0.25], ["Te", "2e", 0, 0.6229, 0.25], ["Te", "2f", 0.5, 0.3792, 0.25], ["Te", "2f", 0.5, 0.8741, 0.25]], "relaxed_in": "r²SCAN+rVV10", "starting_structure": "a calculated one from the Alexandria database"}, "ground_state": {"method": "r²SCAN+rVV10", "program": "dft", "energy_above_hull_meV_per_atom": 37, "magnetic_order": "none"}, "notes_on_the_results": {"notes": ["The plasma frequency is 2.54 eV at 11° from [101], 2.39 at 11° from [10−1] and 2.27 along b, with a root mean square of 2.40. On their own k-mesh, these sums have 0.38 states per eV and atom at the Fermi level.", "The resistivity times λ is 34.7 × 10⁻¹⁶ Ω m² at 4° from the normal to the ab plane, 38.6 at 4° from a and 43.8 along b, with a harmonic mean of 38.7."]}, "run_times": {"this_property": ["r²SCAN+rVV10 single point with band energies, 10 runs (16 atoms, 90 k-points): from 45 s (bands at 50 k-points) to 3.3 min (bands at 1,078 k-points) on 16 vCPUs, summing to 15 min.", "BoltzTraP2, band interpolation and Boltzmann transport, 5 runs (16 atoms, 8 bands): from 2 s (50 irreducible k-points) to 22 s (2,156 irreducible k-points) on 4 vCPUs (AMD EPYC), summing to 32 s.", "Together these used 4.0 vCPU-hours."]}}